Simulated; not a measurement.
{"formula": "Sc(SO4)Cl", "space_group": "P4/nmm", "property": "electric field gradients and quadrupole couplings", "method": {"name": "r²SCAN", "program": "dft", "known_error": "In our tests on 74 crystals, 83 quadrupole couplings of various elements lay typically 10% from the measured ones, and within 25% four times in five, though small ones can be far off."}, "notes": ["The gradients are for atoms at rest. Vzz is the tensor's principal value of largest size. A coupling is the size of eQVzz/h, for the isotope's tabulated quadrupole moment Q (Stone, IAEA, INDC(NDS)-0833, 2021).", "The remaining notes are on the crystal's structure and ground state.", "The gap in r²SCAN is typically 20 to 30% too narrow, by our tests."], "values": {"sites": {"Sc": {"Vzz_1e21_V_per_m2": 4.65, "asymmetry": 0.0, "isotope": "45Sc", "quadrupole_coupling_size_MHz": 24.8, "highest_NQR_line_MHz": 5.31}, "S": {"Vzz_1e21_V_per_m2": 1.26, "asymmetry": 0.0, "isotope": "33S", "quadrupole_coupling_size_MHz": 2.12, "highest_NQR_line_MHz": 1.06}, "Cl": {"Vzz_1e21_V_per_m2": 10.6, "asymmetry": 0.0, "Vzz_axis": "along c (towards a neighbouring Sc)", "isotope": "35Cl", "quadrupole_coupling_size_MHz": 21.0, "highest_NQR_line_MHz": 10.5}, "O": {"Vzz_1e21_V_per_m2": 14.0, "asymmetry": 0.08, "isotope": "17O", "quadrupole_coupling_size_MHz": 8.66, "highest_NQR_line_MHz": 2.6}}}, "structure": {"origin_choice": 2, "cell": {"a": 6.528, "c": 5.018}, "sites": [["Sc", "2c", 0.25, 0.25, 0.1934], ["S", "2a", 0.75, 0.25, 0], ["Cl", "2c", 0.25, 0.25, 0.6827], ["O", "8i", 0.25, 0.5674, 0.1723]], "relaxed_in": "r²SCAN", "starting_structure": "a calculated one, made by putting other elements into a structure from the Materials Project or the Crystallography Open Database and relaxing it with the learned potential PET-OMat"}, "ground_state": {"method": "r²SCAN", "program": "dft", "energy_above_hull_meV_per_atom": 13, "magnetic_order": "none"}, "notes_on_the_results": {"notes": ["By Löwdin's projections, Cl's p orbital along the axis of Vzz holds 1.73 electrons, and the two across it 1.90 each on average. These counts move charge from anions to cations, so they compare only between sites with like neighbours, and to about 0.03 electron. In our tests an imbalance of under 0.2 electron followed the gradient poorly."]}, "run_times": {"this_property": ["r²SCAN single point with electric field gradients (14 atoms, 160 k-points): 12 s on 4 vCPUs (Intel Xeon).", "r²SCAN single point (14 atoms, 160 k-points): 13 s on 4 vCPUs (Intel Xeon).", "Together these used 1.7 vCPU-minutes."]}}